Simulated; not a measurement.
{"formula": "Rb4CaBr6", "space_group": "R-3c", "property": "spin–orbit splittings at the band edges", "method": {"name": "r²SCAN with spin–orbit coupling", "program": "dft", "known_error": "In our tests on 11 semiconductors with no atom heavier than tellurium, r²SCAN's split-off energies were typically 5% under the measured ones (in Carrier and Wei, arXiv:cond-mat/0403409), while its gaps are usually too narrow, and its spin splittings have had only one test against measurement (Sakano et al., arXiv:1205.3005)."}, "notes": ["The bands, and so the gap, were made self-consistent with spin–orbit coupling, with no atom moved.", "The crystal has an inversion, which with time reversal keeps every level twofold, so no band's spins are split.", "The remaining notes are on the crystal's structure and ground state.", "The gap of a halide in r²SCAN+rVV10 is typically 25 to 35% too narrow, by our tests."], "structure": {"cell": {"a": 13.056, "c": 16.322}, "sites": [["Rb", "6a", 0, 0, 0.25], ["Rb", "18e", 0.3762, 0, 0.25], ["Ca", "6b", 0, 0, 0], ["Br", "36f", 0.0306, 0.1936, 0.3975]], "relaxed_in": "r²SCAN+rVV10", "starting_structure": "a calculated one from the Materials Cloud three-dimensional crystals database, as copied in the data set Massive Atomic Diversity"}, "values": {"r²SCAN_gap_without_the_coupling_eV": 5.03, "r²SCAN_gap_with_the_coupling_eV": 4.88, "valence_top_at": "Γ", "conduction_bottom_at": "Γ", "valence_spin_splitting_meV": 0, "valence_spin_splitting_coefficient_α_eV_Å": 0, "conduction_spin_splitting_meV": 0, "conduction_spin_splitting_coefficient_α_eV_Å": 0}, "ground_state": {"method": "r²SCAN+rVV10", "program": "dft", "energy_above_hull_meV_per_atom": 0, "magnetic_order": "none"}, "notes_on_the_results": {"notes": ["Without the coupling, neither edge is a threefold level that lies clear of the other bands, so no split-off energy is given."]}, "run_times": {"this_property": ["r²SCAN single point, 2 runs (22 atoms): 14 s (3×3×3 k-mesh) and 28 s (54 k-points) on 4 vCPUs (AMD EPYC).", "r²SCAN single point with band energies, 2 runs (22 atoms, 3×3×3 k-mesh): 11 s (bands at 12 k-points) and 18 s (bands at 24 k-points) on 16 vCPUs (AMD EPYC).", "r²SCAN+SOC single point with band energies (22 atoms, 3×3×3 k-mesh, with a search for the band edges over many further k-points): 27 s on 16 vCPUs (AMD EPYC).", "Together these used 18 vCPU-minutes."]}}